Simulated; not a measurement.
{"formula": "Mg3Ga2Se6", "space_group": "R3", "property": "Seebeck coefficient against doping and temperature", "of": {"carriers": "holes"}, "method": {"name": "Boltzmann equation at a constant relaxation time, on r²SCAN's bands with spin–orbit coupling and without rVV10", "program": "The DFT code and BoltzTraP2 26.3.1", "known_error": "In our only tests with gaps over 1 eV in r²SCAN, on three oxides and TiCoSb, whose gaps reach 2.2 eV, it fell short of all 14 measured coefficients, typically by a third."}, "notes": ["BoltzTraP2 interpolated the bands from 101 k-points that symmetry leaves distinct, and misses further points near the edges by about 1 meV.", "Each mass is that of one parabolic band with as many holes and the same conductivity or Seebeck coefficient.", "The values without an axis are for grains of all orientations side by side.", "While one sign of carrier conducts, the coefficient depends on how the relaxation time changes with energy, and not on its length. The second set of values has scattering in proportion to the density of states, which in doped crystals missed measurements by more, nearly always falling short, and sometimes had the wrong sign.", "The highest power factor is sought among the dopings of 10¹⁷ to 10²¹ per cm³ that give the coefficient the carriers' own sign, and leave the Fermi level within 0.5 eV of the gap.", "Doping only moves the Fermi level in the static crystal's bands, which is crude at 10²¹ per cm³. Phonon drag and polarons are left out, and whether the crystal can be so doped or so heated isn't calculated.", "The remaining notes are on the crystal's structure and ground state.", "The gap in r²SCAN+rVV10 is typically 20 to 30% too narrow, by our tests."], "structure": {"cell": {"a": 7.1, "c": 19.692}, "sites": [["Mg", "9b", 0.0051, 0.3132, 0], ["Ga", "3a", 0, 0, 0.1685], ["Ga", "3a", 0, 0, 0.5043], ["Se", "3a", 0, 0, 0.2913], ["Se", "3a", 0, 0, 0.628], ["Se", "3a", 0, 0, 0.9449], ["Se", "9b", 0.0167, 0.3346, 0.1316]], "relaxed_in": "r²SCAN+rVV10", "starting_structure": "a calculated one, made by putting other elements into a structure from the Materials Project or the Crystallography Open Database and relaxing it with the learned potential PET-OMat"}, "values": {"net_doping_per_cm3": [1e+18, 1e+19, 1e+20, 1e+21], "seebeck_coefficient_microvolt_per_K": {"300 K": [620, 422, 227, 63], "600 K": [690, 492, 295, 106], "900 K": [725, 527, 329, 133]}, "seebeck_coefficient_with_scattering_by_density_of_states_microvolt_per_K": {"300 K": [582, 384, 192, 34], "600 K": [655, 456, 260, 75], "900 K": [694, 496, 298, 106]}, "seebeck_coefficient_by_axis_microvolt_per_K": {"a": {"300 K": [647, 449, 254, 78], "600 K": [714, 516, 318, 122], "900 K": [746, 547, 349, 150]}, "c": {"300 K": [612, 414, 219, 57], "600 K": [682, 484, 286, 99], "900 K": [717, 519, 320, 125]}}, "conductivity_over_relaxation_time_1e18_per_ohm_m_s": {"300 K": [0.019, 0.19, 1.8, 15], "600 K": [0.016, 0.16, 1.6, 13], "900 K": [0.013, 0.13, 1.3, 11]}, "conductivity_over_relaxation_time_by_axis_1e18_per_ohm_m_s": {"a": {"300 K": [0.006, 0.06, 0.62, 6.8], "600 K": [0.0063, 0.063, 0.63, 6.0], "900 K": [0.0057, 0.057, 0.57, 5.3]}, "c": {"300 K": [0.044, 0.44, 4.3, 32], "600 K": [0.035, 0.35, 3.4, 27], "900 K": [0.028, 0.28, 2.7, 22]}}, "fermi_level_below_the_valence_band_top_eV": {"300 K": [-0.13, -0.07, 0.0, 0.12], "600 K": [-0.31, -0.19, -0.07, 0.1], "900 K": [-0.51, -0.33, -0.15, 0.07]}, "conductivity_mass_in_electron_masses": {"300 K": [1.5, 1.5, 1.5, 1.9], "600 K": [1.8, 1.8, 1.8, 2.2], "900 K": [2.1, 2.2, 2.2, 2.6]}, "seebeck_mass_in_electron_masses": {"300 K": [2.7, 2.7, 2.6, 2.2], "600 K": [2.3, 2.3, 2.3, 1.9], "900 K": [2.0, 2.0, 2.0, 1.7]}, "highest_power_factor_over_relaxation_time_1e10_W_per_m_K2_s": {"300 K": 11, "600 K": 19, "900 K": 22}, "doping_at_that_power_factor_per_cm3": {"300 K": 2e+20, "600 K": 4e+20, "900 K": 5e+20}, "seebeck_coefficient_at_that_power_factor_microvolt_per_K": {"300 K": 163, "600 K": 176, "900 K": 188}, "gap_of_these_bands_eV": 1.82}, "ground_state": {"method": "r²SCAN+rVV10", "program": "dft", "energy_above_hull_meV_per_atom": 55, "magnetic_order": "none"}, "notes_on_the_results": {"notes": ["The bands have a gap of 1.82 eV, against a gap of 1.86 eV without spin–orbit coupling.", "Within 0.3 eV of their top, the valence bands have maxima at a point near k = (0.18, −0.13, 0.02) (one valley, in one spin–orbit branch) and at Γ (one valley, 0.26 eV lower). Here k is in the reciprocal axes of the conventional cell. Valleys with a barrier of under 15 meV between them count as one. Where the coupling parts the spins, a valley that is named for a point may lie beside it."]}, "run_times": {"this_property": ["r²SCAN single point, 2 runs (11 atoms): 15 s (50 k-points) and 32 s (162 k-points) on 4 vCPUs (AMD EPYC).", "r²SCAN single point with band energies, 2 runs (11 atoms, 50 k-points): 17 s (bands at 18 k-points) and 24 s (bands at 41 k-points) on 4 vCPUs (AMD EPYC).", "r²SCAN+SOC single point with band energies, 3 runs (11 atoms, 50 k-points): from 16 s (bands at 30 k-points) to 33 s (bands at 76 k-points) on 16 vCPUs (AMD EPYC), summing to 65 s.", "BoltzTraP2, band interpolation and Boltzmann transport (11 atoms, 14 bands, 101 irreducible k-points): 7 s on 4 vCPUs (AMD EPYC).", "BoltzTraP2, band interpolation and search for valleys (11 atoms, 14 bands, 101 irreducible k-points): 3 s on 4 vCPUs (AMD EPYC).", "Together these used 24 vCPU-minutes."]}}